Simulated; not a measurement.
{"formula": "YCo2", "space_group": "Fd-3m", "property": "phonon-limited electrical resistivity", "method": {"name": "Harmonic phonons and their coupling to each spin's electrons by linear response in PBEsol, without spin–orbit coupling, and then the Boltzmann equation with the spins held in the ground state's order, whose result our own script scales to the converged plasma energies", "program": "dft", "known_error": "It leaves out magnons and disorder of the spins, and in our tests it gave 0.24 to 0.79 times the measured resistivities of seven magnets that are ordered at 300 K, and Fe's current a polarisation of 21%, against 77% measured in a film (arXiv:2412.20531)."}, "notes": ["The mesh of phonons stands for a supercell 12 Å wide.", "The current is shared between the spins by Ziman's formula, as if only phonons scattered, and no collision flipped a spin.", "Magnons and disorder of the spins are left out. They add to the resistivity and mix the two spins' currents, the more so the nearer the ordering temperature is, which isn't calculated here.", "A magnet's phonons are interpolated plainly, with no correction from the mesh for the Fermi surface, which can put λ a fifth or more off.", "These numbers are for spins that are held in order, which can itself make directions differ. If the real crystal orders only below 300 K, or not at all, then at 300 K its current isn't polarised, and any disordered moments may scatter more than the phonons do.", "It's in PBEsol since we don't run r²SCAN's linear response on magnets.", "The remaining notes are on the crystal's structure and ground state.", "r²SCAN puts the magnetic metals Cr, Fe and Co too low in energy beside many of their compounds, so one that has been made can seem unstable, most of all where that element is among its competing phases.", "r²SCAN can give a metal moments that are too large, or that the real one lacks, and can choose the wrong order."], "caution": "Some of these results are doubtful; see the notes after them.", "values": {"resistivity_300K_microohm_cm": 39, "current_weighted_mean_free_path_300K_nm": 5.4, "currents_spin_polarisation_towards_the_majority_percent": 61, "carriers_by_spin": {"majority": {"plasma_energy_eV": 2.5, "states_at_fermi_level_per_eV_per_atom": 0.34, "electron_phonon_coupling_lambda": 0.24, "transport_electron_phonon_coupling": 0.28}, "minority": {"plasma_energy_eV": 1.9, "states_at_fermi_level_per_eV_per_atom": 0.76, "electron_phonon_coupling_lambda": 0.56, "transport_electron_phonon_coupling": 0.6}}}, "structure": {"origin_choice": 2, "cell": {"a": 7.174}, "sites": [["Y", "8a", 0.125, 0.125, 0.125], ["Co", "16d", 0.5, 0.5, 0.5]], "relaxed_in": "r²SCAN", "starting_structure": "a measured one from the Crystallography Open Database"}, "ground_state": {"method": "r²SCAN", "program": "dft", "energy_above_hull_meV_per_atom": 51, "magnetic_order": "ferromagnetic"}, "repeats": [{"of": "the Boltzmann equation for a magnet", "report": ["It gave no result. It was stopped before it finished."]}], "notes_on_the_results": {"notes": ["The values aren't for the structure given, but for the one to which it relaxes again in PBEsol, where its volume is 5.0% smaller. The moments within its atoms' spheres are 32% below the ground state's, and its net moment is 1.71 μB per formula unit, against the ground state's 2.00.", "Any mean free path isn't scaled to the converged plasma energies, and its convergence wasn't checked. With an eighth of the points on the mesh for the Fermi surface, the resistivity differs by 3%. For any spin that carries much of the current, the full mesh's density of states is within 3% of the converged one. The phonons' own mesh wasn't refined. At q = (0.5, 0.5, 0.5) in the reciprocal axes of the cell that is given, where a distortion would double the primitive cell, the phonons are merely interpolated, so an instability there could be missed."]}, "run_times": {"this_property": ["PBEsol single point, 2 runs (6 atoms, spin-polarised): 5 s (5×5×5 k-mesh) and 9 s (1,024 k-points) on 4 vCPUs (AMD EPYC).", "PBEsol relaxation (6 atoms, 432 k-points, spin-polarised, 6 steps): 11 s on 4 vCPUs (AMD EPYC).", "PBEsol DFPT electron–phonon coupling with its ground state and Boltzmann resistivity (6 atoms, 432 k-points, 16-point q-mesh, 8,192-point fine k- and q-mesh, spin-polarised): 14 min on 16 vCPUs (AMD EPYC).", "Together these used 3.7 vCPU-hours."]}}